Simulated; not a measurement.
{"formula": "TlBi(SeO4)2", "space_group": "R-3", "property": "orbital make-up of the electronic states", "method": {"name": "r²SCAN, with Löwdin's projections of the states", "program": "our DFT code", "known_error": "In our tests on 61 crystals, our DFT code and VASP agreed within 0.05 eV on a centre and 1 point on a share nine times in ten, but another choice of orbitals often changes a share by 10 to 60% of itself, and typically moves a centre by 0.1 eV, or by 0.3 for an early metal's d and 0.7 for a metal's p."}, "notes": ["Our DFT code projects the states on free atoms' orbitals, made orthogonal by Löwdin's method, and our own script averages over energy, so counts and shares are approximate.", "A shell's centre is the mean energy of the middle 80% of its filled states, over all its element's atoms, and its marks are the means around their 10% and 90% points. Its count includes its share of the bonds, so a formally empty shell has one too.", "What a shell has below the lowest energy that is counted, as in the 2s bands of N, O and F, is left out, so its count can be short.", "Energies are from the valence-band top, and states are counted down to −12 eV, or −17 for Tl 6s and Bi 6s. A shell may have gaps between its marks, so its centre is a mean and needn't be a level. Weight in a distant band can pull a mark far out, and the centre too.", "The shares of the highest filled and the lowest empty state are means over any states that are degenerate with them. Those within 0.3 eV can differ, since a flatter band nearby can outweigh that state.", "The rest of the states lies in shells that aren't named, such as most elements' outer s, or in no orbital, as between the atoms.", "These states are calculated without spin–orbit coupling, which would split Bi 6p, Se 4p and Tl 6p.", "The remaining notes are on the crystal's structure and ground state.", "With spin–orbit coupling a gap in r²SCAN is usually too narrow, so it needn't be nearer the real one than the gap without."], "caution": "The crystal's structure or ground state is in some doubt; see the notes after the results.", "values": {"filled_shells": {"Tl 6s": {"electrons_per_atom": 2.0, "centre_eV": -2.19, "lower_mark_eV": -3.8, "upper_mark_eV": -0.4}, "Tl 6p": {"electrons_per_atom": 0.4, "centre_eV": -2.63, "lower_mark_eV": -5.9, "upper_mark_eV": -1.2}, "Bi 6s": {"electrons_per_atom": 1.9, "centre_eV": -8.02, "lower_mark_eV": -11.2, "upper_mark_eV": -0.6}, "Bi 6p": {"electrons_per_atom": 1.1, "centre_eV": -4.6, "lower_mark_eV": -8.4, "upper_mark_eV": -2.2}, "Se 4p": {"electrons_per_atom": 1.4, "centre_eV": -5.67, "lower_mark_eV": -6.7, "upper_mark_eV": -3.8}, "O 2p": {"electrons_per_atom": 4.9, "centre_eV": -2.65, "lower_mark_eV": -6.6, "upper_mark_eV": -0.8}}, "shares_within_0.3_eV_of_the_valence_band_top_percent": {"O 2p": 78, "Bi 6s": 11, "Tl 6s": 8, "the rest": 2}, "shares_within_0.3_eV_of_the_conduction_band_bottom_percent": {"Bi 6p": 32, "O 2p": 29, "Tl 6p": 10, "Se 4p": 1, "the rest": 28}, "shares_of_the_highest_filled_state_percent": {"O 2p": 72, "Bi 6s": 13, "Tl 6s": 13, "the rest": 2}, "shares_of_the_lowest_empty_state_percent": {"Bi 6p": 32, "O 2p": 24, "Tl 6p": 13, "Se 4p": 2, "the rest": 29}}, "structure": {"cell": {"a": 5.305, "c": 24.467}, "sites": [["Tl", "3a", 0, 0, 0], ["Bi", "3b", 0, 0, 0.5], ["Se", "6c", 0, 0, 0.2477], ["O", "6c", 0, 0, 0.3139], ["O", "18f", -0.0036, 0.2916, 0.2239]], "relaxed_in": "r²SCAN", "starting_structure": "a calculated one from the Alexandria database"}, "ground_state": {"method": "r²SCAN", "program": "our DFT code", "energy_above_hull_meV_per_atom": 17, "magnetic_order": "none"}, "notes_on_the_results": {"notes": ["The remaining notes are on the crystal's structure and ground state.", "The crystal lies 17 meV per atom above another structure of this formula, one built by analogy with a form of TlBiS₂O₈, in space group C2/c.", "Without spin–orbit coupling, a wide gap in r²SCAN of an oxide of Bi is typically within about 10% of the measured edge of absorption."]}, "run_times": {"this_property": ["Our DFT code, r²SCAN single point with density of states (12 atoms, 6×6×6 k-mesh, 12×12×12 k-mesh for the density of states): 13 s on 16 vCPUs (AMD EPYC)."]}}